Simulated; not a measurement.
{"step": "CH* → C* + H*", "face": "CoSi(100)", "about": "Part of a network of reactions for the thermal atomic layer deposition of CoSi on itself. The slab was cut from the crystal at rev-vdW-DF2's lattice (a = 4.419 Å), and is 7.5 Å thick, with its lowest 50% of atoms held and Co and Si outermost. In rev-vdW-DF2 it had the lowest surface energy, by only 1 to 3%, of 29 endings of 6 low-index faces that aren't polar, each in its smallest cell, at chemical potentials midway between those of the film's equilibria with its two neighbouring solids. In rev-vdW-DF2's tests of this slab with Cl, CO and an adatom, a finer k-mesh than the energies' moved an energy of adsorption by up to 0.008 eV (0.5%), a wider cell (where the site was the same) by 0.005 eV (0.3%), and more held layers by 0.01 eV (0.7%), where the percentages are of those energies' mean size. The clean slab has no moment in rev-vdW-DF2, but r²SCAN+rVV10 has a magnetic state that is 20 meV an atom lower, which isn't used.", "method": "Plane-wave PAW DFT in our DFT code. rev-vdW-DF2 made the structures and vibrations, from starts that learned potentials proposed, and r²SCAN+rVV10, optB88-vdW and RPBE are single points on those structures. optB88-vdW is close kin to rev-vdW-DF2, so their agreement shows little, and RPBE has no dispersion, so it binds large fragments too weakly. A star marks what is adsorbed. Each fragment is alone in its cell on a clean face, where a film that grows is crowded and rough. Energies are electronic, with no zero-point energy unless they say so. The slab is Co48Si48, with its lowest 48 atoms held, in a cell of 1.17 nm² by 22.5 Å, with a dipole correction. Its k-mesh is 2×2 shifted for structures and 3×3 for energies, which are extrapolated from a Gaussian smearing of 0.2 eV. Each energy had a search for lower electronic states. rev-vdW-DF2's also tested for a magnet, and the other methods have spin only where it found one. Wavenumbers are with the slab held still, so by the reduced mass the stretch of a bond to one of its atoms is too low, by up to about half where that atom is much the lighter. Reactants and products are each at their lowest found, and apart, from runs that aren't among those timed here. Atoms count as bonded within 1.22 times the sum of their covalent radii plus 0.1 Å, and hollows of different stacking aren't told apart.", "search": "The learned potential PET-MAD began 18 scans and 40 guesses with the bonds half made, and refined the lowest, which it also tried at 24 other places. Another learned potential climbed from 32 copies of the lowest tops. DFT tried 4 of the lowest paths, and a lower one may exist. Moves between sites and conformers are taken to be faster than the step. One calculator jumped between all these structures, which is the likely cause of any warning on its trajectory's energy.", "known_errors": ["Against 15 barriers of small molecules on Ru, Rh, Ir and NiAl, derived from measurements (three are those of functionals that match molecular beams, one of them RPBE), the mean absolute error was 0.41 eV (46% of the mean size) in rev-vdW-DF2, 0.50 (55%) in r²SCAN+rVV10, 0.35 (39%) in optB88-vdW and 0.16 (18%) in RPBE. On average rev-vdW-DF2 put the 7 from the gas 0.56 eV (77%) too low, the 5 splittings on the surface 0.29 eV (31%) too low and the 3 recombinations 0.28 eV (22%) too high. In rev-vdW-DF2, 29 differences between them of over 0.2 eV (0.87 on average) were 58% off, and 86% had the right sign. So rev-vdW-DF2 missed our pass mark (0.2 eV and 25%, with differences under 50% off and 85% right in sign). RPBE met it. Trends between faces are barely tested. No measured case had a halogen, a precursor or a large ligand, or was on Mo or a silicide.", "A random 162 steps were searched again on PET-MAD alone, about three times as hard and from another seed. In rev-vdW-DF2 its top was over 0.1 eV lower (about 14% of a typical barrier) in 24, and that much higher in 11. Only 10 of the lower ones were converged saddles that lead to the products, and those were at most 0.5 eV lower.", "As a test of the program alone, VASP made r²SCAN+rVV10 single points on the same structures for 1099 steps of smaller fragments without spin. Its barriers differed from our DFT code's by a mean 0.004 eV (0.6% of their mean size), and by at most 0.03."], "outcome": "The top is a saddle that was converged on DFT's forces, with a negative curvature along its mode. DFT relaxations from its two sides gave the structures before and after it. Those could stop at 0.05 eV/Å, so either may be a shelf and no true minimum.", "top_above_the_reactants_eV": {"rev-vdW-DF2": 1.85, "r²SCAN+rVV10": 2.02, "optB88-vdW": 1.87, "RPBE": 1.9, "range": "0.17 eV, 9% of their mean size (0.17 eV without RPBE)"}, "reaction_energy_eV": {"rev-vdW-DF2": 1.08, "r²SCAN+rVV10": 1.25, "optB88-vdW": 1.06, "RPBE": 1.26, "range": "0.20 eV, 17% of their mean size (0.19 eV without RPBE)", "signs": "agree"}, "rates": {"about": "By transition-state theory, at kT/h over the highest in free energy of the top and the two sides, with no tunnelling, diffusion or count of equivalent paths. Where two fragments meet, a constant is per site, and is to be multiplied by both coverages. The adsorbate's atoms vibrate harmonically on a rigid slab, with imaginary modes and those under 50 cm⁻¹ raised to that, which understates the entropy of what is loosely bound.", "°C": [200, 300, 400], "forward": {"rev-vdW-DF2_zero_point_change_to_the_top_eV": -0.19, "rev-vdW-DF2_prefactor_over_the_top_at_300_°C_per_s": "1.4e+13", "log10_rate_constant_per_s": {"rev-vdW-DF2": [-4.7, -1.5, 0.7], "r²SCAN+rVV10": [-6.4, -3.0, -0.5], "optB88-vdW": [-4.9, -1.7, 0.6], "RPBE": [-5.2, -1.9, 0.4], "range": [1.7, 1.5, 1.2], "range_without_RPBE": [1.7, 1.5, 1.2]}}, "backward": {"rev-vdW-DF2_zero_point_change_to_the_top_eV": -0.08, "rev-vdW-DF2_prefactor_over_the_top_at_300_°C_per_s": "1.3e+13", "log10_rate_constant_per_s": {"rev-vdW-DF2": [5.6, 7.0, 8.0], "r²SCAN+rVV10": [5.7, 7.1, 8.0], "optB88-vdW": [5.2, 6.7, 7.7], "RPBE": [7.0, 8.1, 8.9], "range": [1.8, 1.4, 1.2], "range_without_RPBE": [0.5, 0.4, 0.3]}}}, "in_rev-vdW-DF2": {"apart": {"CH*": "C to 2 Co and 2 Si", "C*": "C to 3 Co and 2 Si", "H*": "H to 1 Co and 1 Si"}, "along_the_path": {"before": {"eV_against_the_top_on_the_structures_mesh": -1.85, "parting_C1–H2_Å": 1.09, "bonded": "C to 2 Co and 2 Si"}, "top": {"eV_against_the_top_on_the_structures_mesh": 0.0, "parting_C1–H2_Å": 1.77, "bonded": "C to 2 Co and 2 Si; H to 1 Co"}, "after": {"eV_against_the_top_on_the_structures_mesh": -0.54, "parting_C1–H2_Å": 3.3, "bonded": "C to 2 Co and 2 Si; H to 1 Co"}}, "at_the_top": {"bonds_to_the_slab_Å": {"C1–Si(s)": [1.82, 1.84], "C1–Co(s)": [2.05, 2.16], "H2–Co(s)": [1.63]}, "bader_charge_e": -1.83, "bader_charges_e": {"C1": -1.76, "H2": -0.07}, "work_function_eV": {"clean": 4.79, "with_it": 4.97}, "d_band_centre_of_the_bonded_atoms_when_clean_eV": -1.15, "largest_move_of_a_slab_atom_Å": 0.34, "wavenumbers_cm-1": "1017i 269 467 534 728 1197", "structure_Å": "C1 0.00 0.00 0.49; H2 -0.71 -1.48 1.15; Co(s) -1.68 -0.10 -0.87; Si(s) 0.46 -1.18 -0.84; Si(s) -0.20 1.78 0.16; Co(s) 1.93 0.44 -0.01; Co(s) -1.13 -2.57 0.01"}}, "notes_on_the_results": {"doubts": ["C* moves an atom of the slab by 0.83 Å, so it doesn't simply lie on the face as that was cut."]}, "run_times": ["a search for a fragment's poses with the learned potential PET-MAD (98 atoms): 128 s on 16 vCPUs (AMD EPYC).", "a search for a step's saddles with the learned potential PET-MAD (98 atoms): 619 s on 16 vCPUs (AMD EPYC).", "rev-vdW-DF2 search for a saddle and its ends in our DFT code, with the learned potential PET-MAD choosing the steps, 2 runs (98 atoms): 382 to 1,143 s each on 16 vCPUs (AMD EPYC).", "rev-vdW-DF2 relaxation of a slab in our DFT code (96 atoms): 26 s on 16 vCPUs (AMD EPYC).", "rev-vdW-DF2 single point on a slab in our DFT code, with a search for lower electronic states, 3 runs (96 to 98 atoms): 20 to 595 s each on 16 vCPUs (AMD EPYC).", "r²SCAN+rVV10 single point on a slab in our DFT code, with a search for lower electronic states, 2 runs (96 to 98 atoms): 140 to 170 s each on 16 vCPUs (AMD EPYC).", "optB88-vdW single point on a slab in our DFT code, with a search for lower electronic states, 2 runs (96 to 98 atoms): 38 to 60 s each on 16 vCPUs (AMD EPYC).", "RPBE single point on a slab in our DFT code, with a search for lower electronic states, 2 runs (96 to 98 atoms): 33 to 60 s each on 16 vCPUs (AMD EPYC).", "searches for saddles and their ends with a learned potential, and not DFT (98 atoms): 12 s on one shared H100.", "rev-vdW-DF2 force constants of an adsorbate by finite differences in our DFT code (98 atoms): 239 s on 16 vCPUs (AMD EPYC)."]}